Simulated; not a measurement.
{"formula": "YNb3(PO4)6", "space_group": "R3", "property": "electric field gradients and quadrupole couplings", "method": {"name": "r²SCAN", "program": "dft", "known_error": "In our tests on 74 crystals, 83 quadrupole couplings of various elements lay typically 10% from the measured ones, and within 25% four times in five, though small ones can be far off."}, "notes": ["The gradients are for atoms at rest. Vzz is the tensor's principal value of largest size. A coupling is the size of eQVzz/h, for the isotope's tabulated quadrupole moment Q (Stone, IAEA, INDC(NDS)-0833, 2021). A site's number counts its element's sites in the structure's order.", "The remaining notes are on the crystal's structure and ground state.", "In a wide-gap oxide of Ti, V, Nb, Ta, Mo or W, the gap in r²SCAN is typically 0 to 15% below the measured edge of absorption, by our tests."], "values": {"sites": {"Y": {"Vzz_1e21_V_per_m2": 3.16, "asymmetry": 0.0}, "Nb1": {"Vzz_1e21_V_per_m2": -0.36, "asymmetry": 0.0, "Vzz_axis": "along c", "isotope": "93Nb", "quadrupole_coupling_size_MHz": 2.79, "highest_NQR_line_MHz": 0.465}, "Nb2": {"Vzz_1e21_V_per_m2": 3.43, "asymmetry": 0.0, "Vzz_axis": "along c", "isotope": "93Nb", "quadrupole_coupling_size_MHz": 26.6, "highest_NQR_line_MHz": 4.43}, "Nb3": {"Vzz_1e21_V_per_m2": 1.2, "asymmetry": 0.0, "Vzz_axis": "along c", "isotope": "93Nb", "quadrupole_coupling_size_MHz": 9.28, "highest_NQR_line_MHz": 1.55}, "P1": {"Vzz_1e21_V_per_m2": -3.42, "asymmetry": 0.24}, "P2": {"Vzz_1e21_V_per_m2": -3.33, "asymmetry": 0.27}, "O1": {"Vzz_1e21_V_per_m2": 9.33, "asymmetry": 0.03, "isotope": "17O", "quadrupole_coupling_size_MHz": 5.78, "highest_NQR_line_MHz": 1.73}, "O2": {"Vzz_1e21_V_per_m2": 9.32, "asymmetry": 0.09, "isotope": "17O", "quadrupole_coupling_size_MHz": 5.77, "highest_NQR_line_MHz": 1.73}, "O3": {"Vzz_1e21_V_per_m2": 9.47, "asymmetry": 0.05, "isotope": "17O", "quadrupole_coupling_size_MHz": 5.86, "highest_NQR_line_MHz": 1.76}, "O4": {"Vzz_1e21_V_per_m2": 8.29, "asymmetry": 0.06, "isotope": "17O", "quadrupole_coupling_size_MHz": 5.13, "highest_NQR_line_MHz": 1.54}, "O5": {"Vzz_1e21_V_per_m2": 8.23, "asymmetry": 0.06, "isotope": "17O", "quadrupole_coupling_size_MHz": 5.09, "highest_NQR_line_MHz": 1.53}, "O6": {"Vzz_1e21_V_per_m2": 9.97, "asymmetry": 0.04, "isotope": "17O", "quadrupole_coupling_size_MHz": 6.17, "highest_NQR_line_MHz": 1.85}, "O7": {"Vzz_1e21_V_per_m2": 9.72, "asymmetry": 0.15, "isotope": "17O", "quadrupole_coupling_size_MHz": 6.02, "highest_NQR_line_MHz": 1.8}, "O8": {"Vzz_1e21_V_per_m2": 9.86, "asymmetry": 0.1, "isotope": "17O", "quadrupole_coupling_size_MHz": 6.1, "highest_NQR_line_MHz": 1.83}}}, "structure": {"cell": {"a": 8.778, "c": 22.392}, "sites": [["Y", "3a", 0, 0, -0.0001], ["Nb", "3a", 0, 0, 0.222], ["Nb", "3a", 0, 0, 0.5038], ["Nb", "3a", 0, 0, 0.7222], ["P", "9b", 0.0475, 0.3802, 0.7804], ["P", "9b", 0.0708, 0.6871, 0.2799], ["O", "9b", 0.0126, 0.1974, 0.4593], ["O", "9b", 0.0284, 0.8375, 0.2734], ["O", "9b", 0.0532, 0.2074, 0.7702], ["O", "9b", 0.055, 0.2235, 0.0607], ["O", "9b", 0.1546, 0.7287, 0.6171], ["O", "9b", 0.1587, 0.4705, 0.8367], ["O", "9b", 0.1749, 0.6983, 0.2236], ["O", "9b", 0.1905, 0.7279, 0.3352]], "relaxed_in": "r²SCAN", "starting_structure": "a guess, made by putting other elements into another crystal's structure, and relaxing or resizing it with learned potentials"}, "ground_state": {"method": "r²SCAN", "program": "dft", "energy_above_hull_meV_per_atom": 0, "magnetic_order": "none"}, "notes_on_the_results": {"notes": ["By Löwdin's projections, Nb1's d orbitals hold 2.88 electrons, and dxy + dx²−y² − (dxz + dyz)/2 − dz² is +0.03, with z along the axis of Vzz; Nb2's d orbitals hold 2.89 electrons, and dxy + dx²−y² − (dxz + dyz)/2 − dz² is +0.02, with z along the axis of Vzz; Nb3's d orbitals hold 2.87 electrons, and dxy + dx²−y² − (dxz + dyz)/2 − dz² is +0.01, with z along the axis of Vzz. These counts move charge from anions to cations, so they compare only between sites with like neighbours, and to about 0.03 electron. A positive imbalance makes Vzz more positive, but uneven p orbitals, which aren't counted, often outweigh it."]}, "run_times": {"this_property": ["r²SCAN single point with electric field gradients (34 atoms, 98 k-points): 17 s on 16 vCPUs (AMD EPYC).", "r²SCAN single point (34 atoms, 98 k-points): 26 s on 16 vCPUs (AMD EPYC).", "Together these used 11 vCPU-minutes."]}}